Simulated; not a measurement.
{"formula": "YMg7Ni5", "space_group": "Imm2", "property": "Bader charges", "method": {"name": "r²SCAN, with Bader's analysis of the density", "program": "our DFT code", "known_error": "In our tests on over 100 crystals, our DFT code's and VASP's mean charges of an element differed by 0.01 e in the median, and by about 0.3 e at most, in perchlorates, where our DFT code's match a calculation with all the electrons."}, "notes": ["Sites are numbered by element in the order of the structure's list, and are given only where an element's atoms differ by 0.05 e or more.", "A Bader charge is not an oxidation state: in a salt it's usually smaller, and in an alloy it also counts how the atoms share the space.", "Our own script averages the atoms' charges, and gives any maximum of the density on a bond between two like atoms of a non-metal or metalloid to those atoms.", "Electrons between the atoms, as in an electride, count as an atom's unless the density has a maximum there."], "structure": {"cell": {"a": 5.269, "b": 8.972, "c": 9.057}, "sites": [["Y", "2a", 0, 0, 0], ["Mg", "2a", 0, 0, 0.3137], ["Mg", "2a", 0, 0, 0.6402], ["Mg", "2b", 0, 0.5, 0.2158], ["Mg", "4d", 0, 0.2966, 0.4524], ["Mg", "4d", 0, 0.3382, 0.9272], ["Ni", "2b", 0, 0.5, 0.6718], ["Ni", "8e", 0.241, 0.2376, 0.1895]], "relaxed_in": "r²SCAN", "starting_structure": "a calculated one from the Alexandria database"}, "values": {"mean_charges_e": {"Y": 1.43, "Mg": 1.34, "Ni": -2.16}, "charges_of_unlike_sites_e": {"Mg1": 1.28, "Mg2": 1.24, "Mg3": 1.28, "Mg4": 1.39, "Mg5": 1.39, "Ni1": -1.45, "Ni2": -2.33}, "mean_basin_volumes_Å3": {"Y": 17.5, "Mg": 7.9, "Ni": 28.3}}, "ground_state": {"method": "r²SCAN", "program": "our DFT code", "energy_above_hull_meV_per_atom": 78, "magnetic_order": "none"}, "run_times": {"this_property": ["Our DFT code, r²SCAN single point with Bader charges (13 atoms, 500 k-points): 32 s on 16 vCPUs (Intel Xeon)."]}}